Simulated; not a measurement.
{"formula": "GdVO4", "space_group": "I4_1/a", "property": "effective masses", "method": {"name": "r²SCAN without spin–orbit coupling or phonons, as the bare bands' conductivity masses, averaged over each edge's carriers at 300 K", "program": "The DFT code and BoltzTraP2 26.3.1", "known_error": "We have no test on magnets or on bands as narrow as its electrons' and holes', whose masses depend strongly on the functional, and whose real carriers often hop as small polarons."}, "notes": ["A carrier's mass is the harmonic mean over directions.", "The distance to the next band is the least at one k-point, among the states within 0.1 eV of the edge.", "Spin–orbit coupling on its heavy atoms can change the masses markedly.", "The moments are held in their order, which a real crystal may have lost at 300 K. Another order, even of nearly the same energy, can halve or double a heavy mass.", "The remaining notes are on the crystal's structure and ground state.", "In a wide-gap oxide of Ti, V, Nb, Ta, Mo or W, the gap in r²SCAN is typically 0 to 15% below the measured edge of absorption, by our tests.", "r²SCAN can choose the wrong magnetic order, or give one to a crystal that really has none."], "structure": {"origin_choice": 2, "cell": {"a": 5.071, "c": 11.374}, "sites": [["Gd", "4a", 0, 0.25, 0.125], ["V", "4b", 0, 0.25, 0.625], ["O", "16f", 0.1409, 0.0016, 0.2952]], "relaxed_in": "r²SCAN", "starting_structure": "a guess, made by putting other elements into another crystal's structure, and relaxing or resizing it with learned potentials"}, "values": {"electron_mass_mₑ": 3.8, "electron_masses_by_direction_mₑ": {"in the ab plane": 2.7, "along c": 28}, "electron_density_of_states_mass_mₑ": 5.5, "effective_density_of_conduction_states_at_300_K_per_cm3": 3.3e+20, "conduction_bottom_at": "Γ", "distance_to_the_next_conduction_band_of_its_spin_eV": 0.03, "hole_mass_mₑ": 3.2, "hole_masses_by_direction_mₑ": {"in the ab plane": 2.5, "along c": 7.9}, "hole_density_of_states_mass_mₑ": 6.3, "effective_density_of_valence_states_at_300_K_per_cm3": 3.9e+20, "valence_top_at": "Γ", "distance_to_the_next_valence_band_of_its_spin_eV": 0.0}, "ground_state": {"method": "r²SCAN", "program": "dft", "energy_above_hull_meV_per_atom": 22, "magnetic_order": "antiferromagnetic"}, "notes_on_the_results": {"notes": ["Two bands of one spin meet at the valence top.", "The remaining notes are on the crystal's structure and ground state.", "The crystal lies 22 meV per atom above another structure of this formula, a measured one (COD 1527824) in space group I4_1/amd."]}, "run_times": {"this_property": ["r²SCAN single point with band energies, 5 runs (12 atoms, 256 k-points, spin-polarised): from 15 s (bands at 67 k-points) to 31 s (bands at 320 k-points) on 16 vCPUs (AMD EPYC), summing to 2.1 min.", "BoltzTraP2, band interpolation and Boltzmann transport (12 atoms, 16 bands, 584 irreducible k-points): 11 s on 4 vCPUs (AMD EPYC).", "Together these used 34 vCPU-minutes."]}}